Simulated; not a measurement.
{"formula": "Ag2HgSnTe2S2", "space_group": "C2", "property": "infrared spectrum", "method": {"name": "r²SCAN+rVV10, from the harmonic vibrations at Γ and the Born charges, with the response to a field in r²SCAN", "program": "dft", "known_error": "In our tests of r²SCAN on 200 measured infrared and Raman lines of 41 crystals, half of the frequencies were within 1.6% and nine in ten within 7%, soft ones worst, but no intensity was compared with a measurement."}, "notes": ["By symmetry, the optical modes are 10A + 11B, seen in both Raman and infrared spectra.", "Only a few kinds of bond are examined in naming a mode's motion, so it may also stretch others.", "The lines are at their harmonic, transverse frequencies. Stability away from Γ wasn't calculated. Intensities are areas, averaged over directions and for a mole of the formula as it's written. A relative one has the largest as 100. Brackets give the direction of the field that is absorbed. Only the main shares of the kinetic energy are given.", "The remaining notes are on the crystal's structure and ground state.", "The ground state's two gaps alone don't show whether spin–orbit coupling has inverted the bands.", "r²SCAN+rVV10 puts Cu's and Ag's filled d levels too high, so such a compound's gap is typically 0.6 to 1.1 eV too narrow, and can close."], "caution": "Some of these results are doubtful; see the notes after them.", "structure": {"cell": {"a": 13.695, "b": 6.025, "c": 6.037, "beta": 115.1}, "sites": [["Ag", "4c", 0.247, 0, 0.3164], ["Hg", "2a", 0, 0.5451, 0], ["Sn", "2b", 0, 0.0584, 0.5], ["Te", "4c", 0.1405, 0.7852, 0.8666], ["S", "4c", 0.1143, 0.2687, 0.3588]], "relaxed_in": "r²SCAN+rVV10", "starting_structure": "a calculated one from the Open Quantum Materials Database"}, "values": {"infrared_active_lines": 21, "strongest_line_cm-1": null}, "ground_state": {"method": "r²SCAN+rVV10", "program": "dft", "energy_above_hull_meV_per_atom": 59, "magnetic_order": "none"}, "notes_on_the_results": {"notes": ["In r²SCAN+rVV10 the least direct gap is only 0.25 eV, under our limit of 0.3 eV, below which the response to a field may not be converged. So the spectrum's numbers are only as calculated, and none but the number of lines counts as a value.", "The second strongest line, at 307 cm⁻¹, is 91% as strong as the strongest, so a small error could make them change places.", "The Born charges, as means over directions and each element's atoms, are 1.20 for Ag, 2.81 for Hg, 3.08 for Sn, −1.58 for Te and −2.57 for S. A line's dipole needn't follow from the mean Born charges, since their principal values run from −2.38 to −0.76 for Te and from −3.81 to −1.61 for S.", "The highest longitudinal wave lies at 340 cm⁻¹.", "Spin–orbit coupling may invert the bands, and these values, which leave it out, could then be far off."]}, "run_times": {"this_property": ["r²SCAN+rVV10 finite-difference Γ-point phonons with their ground state (8 atoms, 200 k-points): 3.4 min on 16 vCPUs (AMD EPYC).", "r²SCAN DFPT permittivity and Born charges with their ground state (8 atoms, 200 k-points, 600-point k-mesh for the density and further k-points of its own for the field's response): 2.8 min on 16 vCPUs (AMD EPYC).", "Together these used 98 vCPU-minutes."]}}